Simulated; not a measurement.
{"material": "HfO2 with Al on 18.8% of the cation sites and compensating vacancies on 4.69% of the O sites, stress-free", "wanted": "its permittivity, stiffness and piezoelectric constants", "series": ["Fluorite oxides with 6 Al on cation sites and 3 anion vacancies, in a cell of 32 formula units, stress-free: the host changes", "HfO2 with 2n Al on cation sites and n anion vacancies, in a cell of 32 formula units, stress-free: the number n changes", "HfO2 with 6 X on cation sites and 3 anion vacancies, in a cell of 32 formula units, stress-free: the element X changes"], "method": "Plane-wave PAW DFT in our DFT code, at 0 K, in a neutral periodic cell of 32 formula units, Hf26Al6O61, with a smooth cutoff centred at 570 eV (510 in HSE06). Structures were searched with the learned potential PET-MAD, and relaxed on the forces of r²SCAN+rVV10. The cations are in one fixed quasi-random arrangement. Vacancies and guest anions are on the lowest sites that a search of each stress-free phase found. The search for the tetragonal phase leans against forms in which Hf and Zr lose their eighth bond, so such a form can lie lower. The cell's edges are relaxed and its angles held, but for the monoclinic one. Values in r²SCAN, PBEsol, LDA and HSE06 are each relaxed again in that functional, on its own lattice. Gaps are between the last filled and the first empty level on four k-points that include Γ, after a search for lower electronic states. Optical permittivities and Born charges are by perturbation theory, on k-points that our DFT code refines. The ions' harmonic response, the stiffness and the Berry phases are by finite differences on the k-point (¼, ¼, ¼), and in HSE06 on those four points.", "definitions": "Permittivities are relative and at fixed strain, stiffnesses are at fixed field, and piezoelectric constants are the proper ones. All are those of one domain, with no part from moving walls, hopping defects or a change of phase. Axes 1, 2 and 3 are x, y and z, which lie along or near each cell's a, b and c. In the polar phase a is the long axis, and c points along the polarisation as counted from the fluorite structure. The tetragonal phase has a cell like the fluorite's, and its fourfold axis is that of its largest shift, which is usually a. d33f is along c, with the plane across it clamped. A mean is a third of the trace. The effective polar frequency is that at which one vibration with all the Born charges' strength would give the ions' part of the permittivity. The shifts are means along axis 3, for a field or a strain along it, and linearity is tested only there. Coordinations are Hoppe's effective ones.", "known_errors": ["Mean errors of r²SCAN+rVV10 against measurements at room temperature, with marks that were set beforehand: monoclinic and polar fluorites' static permittivity, 17% on 4 values (mark 25%); bulk yttria-stabilised zirconia's static permittivity, 21% on 4 values (mark 20%) and 44% on 1 change with doping, which misses; doped tetragonal and cubic films' static permittivity, 41% on 6 values (mark 25%), which misses; yttria-stabilised zirconia's optical permittivity, 9% on 1 value (mark 10%).", "For HfO2 and its alloys alone, the sizes were off by these amounts: static permittivity −31 to +145% (8 values).", "For ZrO2 and its alloys alone, the sizes were off by these amounts: static permittivity −11 to +27% (6 values); optical permittivity +9% (1 value).", "Laboratories differ by up to about half on these permittivities. Stiffnesses, piezoelectric constants, strained films and uncompensated vacancies weren't checked against measurements.", "Against denser k-meshes, in one or two doped cells, the semilocal permittivities, stiffnesses and e33 moved by 0.2% at most, and the shears' e by under 2%, but the one k-point splits tetragonal HfO2's two equal principal values by up to 6%.", "In 16 polar cells VASP, along our DFT code's patterns of shifts, differed on average by 2.9% in the ions' part of ε33, 3.7% in e33 and 0.6% in C33.", "In 3 doped hafnias, the standard deviation between two or three quasi-random arrangements was 0 to 2% in the monoclinic phase's mean static permittivity, 1 to 5% in the polar one's, 18 to 39% in the tetragonal one's and 7 to 43% in e33.", "In 5 doped zirconias, the standard deviation between two or three quasi-random arrangements was 0 to 1% in the monoclinic phase's mean static permittivity, 1 to 10% in the polar one's, 2 to 7% in the tetragonal one's and 3 to 32% in e33."], "doubts": ["Some of these results are doubtful; see the notes after them."], "phases": {"polar orthorhombic (Pca2₁)": {"mean_static_permittivity": {"r²SCAN+rVV10": 25.7, "r²SCAN": 35.7, "PBEsol": 26.9, "LDA": 25.5}, "static_permittivity_11_22_33": {"r²SCAN+rVV10": [18.5, 24.5, 34.2], "r²SCAN": [20.1, 27.2, 59.7], "PBEsol": [19.9, 26.0, 34.9], "LDA": [18.8, 24.8, 32.7]}, "mean_optical_permittivity": {"r²SCAN+rVV10": 4.42, "r²SCAN": 4.38, "PBEsol": 4.79, "LDA": 4.82}, "e33_C_per_m2": {"r²SCAN+rVV10": -2.22, "PBEsol": -2.16, "LDA": -2.03}, "e31_C_per_m2": {"r²SCAN+rVV10": -1.82, "PBEsol": -1.62, "LDA": -0.92}, "e32_C_per_m2": {"r²SCAN+rVV10": -0.99, "PBEsol": -0.93, "LDA": -0.78}, "e15_C_per_m2": {"r²SCAN+rVV10": -0.17, "PBEsol": -0.13, "LDA": -0.09}, "e24_C_per_m2": {"r²SCAN+rVV10": 0.72, "PBEsol": 0.64, "LDA": 0.62}, "d33_pm_per_V": {"r²SCAN+rVV10": -14.7, "PBEsol": -15.2, "LDA": -8.5}, "d31_pm_per_V": {"r²SCAN+rVV10": -10.4, "PBEsol": -7.8, "LDA": -1.2}, "d32_pm_per_V": {"r²SCAN+rVV10": 2.1, "PBEsol": 1.2, "LDA": 0.3}, "d15_pm_per_V": {"r²SCAN+rVV10": -13.6, "PBEsol": -13.3, "LDA": -5.4}, "d24_pm_per_V": {"r²SCAN+rVV10": 11.4, "PBEsol": 11.6, "LDA": 10.5}, "d33f_pm_per_V": {"r²SCAN+rVV10": -14.3, "PBEsol": -14.86, "LDA": -8.33}, "C11_C22_C33_GPa": {"r²SCAN+rVV10": [264, 370, 343], "PBEsol": [256, 353, 327], "LDA": [295, 378, 357]}, "C23_C13_C12_GPa": {"r²SCAN+rVV10": [127, 64, 109], "PBEsol": [119, 64, 106], "LDA": [130, 86, 122]}, "C44_C55_C66_GPa": {"r²SCAN+rVV10": [63, 22, 82], "PBEsol": [56, 18, 80], "LDA": [60, 22, 90]}, "Hill_bulk_and_shear_moduli_GPa": {"r²SCAN+rVV10": [158, 63], "PBEsol": [155, 58], "LDA": [184, 66]}, "gap_eV": {"r²SCAN+rVV10": 4.42, "r²SCAN": 4.48, "PBEsol": 3.89, "LDA": 3.88}, "lattice_constants_A": {"r²SCAN+rVV10": [5.203, 4.953, 5.017], "r²SCAN": [5.239, 4.961, 5.037], "PBEsol": [5.196, 4.957, 5.016], "LDA": [5.135, 4.918, 4.969]}, "no_value": {"r²SCAN": "It's unstable against some strain, so nothing that rests on its stiffness is given.", "HSE06": "It relaxed to a structure nearer to the Pbcn phase. It ended 0.38 Å rms from the pure Pbcn phase, with 2 atoms over 0.7 Å from its sites, and 41% of the way to the tetragonal phase."}, "what_explains_them_in_r²SCAN+rVV10": {"volume_per_cation_site_A3": 32.32, "density_g_per_cm3": 9.278, "by_element": {"Al": {"coordination": 4.7, "bond_A": 1.876, "bader_charge_e": 2.59, "mean_born_charge_e": 3.22, "shift_against_O_pm_per_MV_per_cm": 0.87, "shift_against_O_pm_per_percent_of_strain": -1.42}, "Hf": {"coordination": 6.3, "bond_A": 2.107, "bader_charge_e": 2.72, "mean_born_charge_e": 5.07, "shift_against_O_pm_per_MV_per_cm": 1.47, "shift_against_O_pm_per_percent_of_strain": -1.39}, "O": {"coordination": 3.0, "bond_A": 2.054, "bader_charge_e": -1.41, "mean_born_charge_e": -2.48}}, "largest_shear_stress_that_the_held_shape_leaves_GPa": 1.5, "anions'_mean_polar_shift_A": 0.167, "vacancies'_and_guest_anions'_sites": [{"what": "anion vacancy", "bonded_sites": ["Al", "Hf", "Hf"], "nearest_dopant_A": 2.1, "nearest_vacancy_A": 6.8}, {"what": "anion vacancy", "bonded_sites": ["Al", "Al", "Hf"], "nearest_dopant_A": 2.0, "nearest_vacancy_A": 3.1}, {"what": "anion vacancy", "bonded_sites": ["Al", "Al", "Hf", "Hf"], "nearest_dopant_A": 2.1, "nearest_vacancy_A": 3.1}], "effective_polar_frequency_per_cm": 265, "ions'_part_of_the_permittivity_33": {"linear": 29.8, "between fields of ±1 MV/cm": 30.5}, "with_the_ions_clamped": {"e33_C_per_m2": 0.39, "C33_GPa": 449}, "ions'_part_of_e33_C_per_m2": {"linear": -2.61, "between strains of ±0.5%": -2.62}}}, "tetragonal (P4₂/nmc)": {"mean_static_permittivity": {"r²SCAN+rVV10": 23.4, "r²SCAN": 24.0, "PBEsol": 24.6, "LDA": 24.1, "HSE06": 23.3}, "static_permittivity's_principal_values": {"r²SCAN+rVV10": [17.9, 24.2, 28.1], "r²SCAN": [18.0, 24.7, 29.4], "PBEsol": [19.1, 24.8, 30.0], "LDA": [18.8, 23.9, 29.7], "HSE06": [17.8, 23.2, 29.0]}, "mean_optical_permittivity": {"r²SCAN+rVV10": 4.38, "r²SCAN": 4.36, "PBEsol": 4.74, "LDA": 4.76, "HSE06": 4.11}, "Hill_bulk_and_shear_moduli_GPa": {"r²SCAN+rVV10": [195, 68]}, "gap_eV": {"r²SCAN+rVV10": 4.49, "r²SCAN": 4.49, "PBEsol": 3.98, "LDA": 3.98, "HSE06": 5.65}, "lattice_constants_A": {"r²SCAN+rVV10": [5.137, 4.98, 5.036], "r²SCAN": [5.16, 4.99, 5.049], "PBEsol": [5.136, 4.979, 5.043], "LDA": [5.08, 4.94, 4.998], "HSE06": [5.159, 4.99, 5.053]}, "share_of_Hf_and_Zr_with_eight_bonds_of_those_that_vacancies_allow": {"r²SCAN+rVV10": 0.55, "r²SCAN": 0.55, "PBEsol": 0.55, "LDA": 0.55, "HSE06": 0.55}, "what_explains_them_in_r²SCAN+rVV10": {"volume_per_cation_site_A3": 32.2, "density_g_per_cm3": 9.311, "by_element": {"Al": {"coordination": 4.6, "bond_A": 1.849, "bader_charge_e": 2.59, "mean_born_charge_e": 3.22, "shift_against_O_pm_per_MV_per_cm": 0.73}, "Hf": {"coordination": 6.5, "bond_A": 2.121, "bader_charge_e": 2.72, "mean_born_charge_e": 5.02, "shift_against_O_pm_per_MV_per_cm": 1.04}, "O": {"coordination": 3.1, "bond_A": 2.058, "bader_charge_e": -1.42, "mean_born_charge_e": -2.46}}, "largest_shear_stress_that_the_held_shape_leaves_GPa": 1.0, "anions'_mean_tetragonal_shift_along_a_b_c_A": [0.32, 0.03, 0.04], "vacancies'_and_guest_anions'_sites": [{"what": "anion vacancy", "bonded_sites": ["Al", "Al", "Al", "Hf"], "nearest_dopant_A": 2.0, "nearest_vacancy_A": 3.5}, {"what": "anion vacancy", "bonded_sites": ["Al", "Hf", "Hf", "Hf"], "nearest_dopant_A": 2.4, "nearest_vacancy_A": 3.5}, {"what": "anion vacancy", "bonded_sites": ["Al", "Hf", "Hf", "Hf"], "nearest_dopant_A": 2.4, "nearest_vacancy_A": 5.6}], "effective_polar_frequency_per_cm": 278, "ions'_part_of_the_permittivity_33": {"linear": 23.6, "between fields of ±1 MV/cm": 23.5}}}, "monoclinic (P2₁/c)": {"mean_static_permittivity": {"r²SCAN+rVV10": 16.4, "r²SCAN": 16.7, "PBEsol": 17.1, "LDA": 16.3, "HSE06": 16.2}, "static_permittivity's_principal_values": {"r²SCAN+rVV10": [14.5, 16.9, 17.8], "r²SCAN": [14.8, 17.3, 18.0], "PBEsol": [15.2, 17.5, 18.6], "LDA": [14.5, 16.7, 17.8], "HSE06": [14.6, 16.8, 17.1]}, "mean_optical_permittivity": {"r²SCAN+rVV10": 4.27, "r²SCAN": 4.24, "PBEsol": 4.61, "LDA": 4.63, "HSE06": 4.0}, "Hill_bulk_and_shear_moduli_GPa": {"r²SCAN+rVV10": [191, 86]}, "gap_eV": {"r²SCAN+rVV10": 4.43, "r²SCAN": 4.5, "PBEsol": 3.97, "LDA": 3.91, "HSE06": 5.66}, "lattice_constants_A": {"r²SCAN+rVV10": [5.246, 5.063, 5.074], "r²SCAN": [5.266, 5.08, 5.081], "PBEsol": [5.241, 5.065, 5.083], "LDA": [5.187, 5.017, 5.045], "HSE06": [5.269, 5.089, 5.081]}, "what_explains_them_in_r²SCAN+rVV10": {"angles_deg": [90.0, 90.0, 99.5], "volume_per_cation_site_A3": 33.23, "density_g_per_cm3": 9.024, "by_element": {"Al": {"coordination": 5.0, "bond_A": 1.891, "bader_charge_e": 2.59, "mean_born_charge_e": 3.25, "shift_against_O_pm_per_MV_per_cm": 0.52}, "Hf": {"coordination": 6.4, "bond_A": 2.108, "bader_charge_e": 2.71, "mean_born_charge_e": 4.98, "shift_against_O_pm_per_MV_per_cm": 0.5}, "O": {"coordination": 3.1, "bond_A": 2.058, "bader_charge_e": -1.41, "mean_born_charge_e": -2.44}}, "largest_shear_stress_that_the_held_shape_leaves_GPa": 0.8, "vacancies'_and_guest_anions'_sites": [{"what": "anion vacancy", "bonded_sites": ["Al", "Al", "Hf"], "nearest_dopant_A": 2.0, "nearest_vacancy_A": 2.8}, {"what": "anion vacancy", "bonded_sites": ["Al", "Al", "Hf"], "nearest_dopant_A": 2.0, "nearest_vacancy_A": 2.8}, {"what": "anion vacancy", "bonded_sites": ["Al", "Hf", "Hf"], "nearest_dopant_A": 2.1, "nearest_vacancy_A": 5.5}], "effective_polar_frequency_per_cm": 346, "ions'_part_of_the_permittivity_33": {"linear": 12.4, "between fields of ±1 MV/cm": 12.4}}}}, "changes": {"from": "HfO2, stress-free", "the polar phase's mean static permittivity": {"r²SCAN+rVV10": 4.8, "r²SCAN": 14.1, "PBEsol": 4.6, "LDA": 4.4, "methods_agree_on_the_sign": "yes"}, "the polar phase's e33, in C/m²": {"r²SCAN+rVV10": -0.82, "PBEsol": -0.82, "LDA": -0.56, "methods_agree_on_the_sign": "yes"}, "the polar phase's d33 with its plane clamped, in pm/V": {"r²SCAN+rVV10": -10.88, "PBEsol": -11.44, "LDA": -4.69, "methods_agree_on_the_sign": "yes"}, "the tetragonal phase's mean static permittivity": {"r²SCAN+rVV10": -56.2, "r²SCAN": -98.1, "PBEsol": -60.8, "LDA": -32.1, "HSE06": -58.0, "methods_agree_on_the_sign": "yes"}, "the monoclinic phase's mean static permittivity": {"r²SCAN+rVV10": -0.9, "r²SCAN": -0.9, "PBEsol": -1.1, "LDA": -1.2, "HSE06": -0.8, "methods_agree_on_the_sign": "yes"}}, "r²SCAN+rVV10_structure_of_the_polar_phase": {"cell_A": [[10.406, 0.0, 0.0], [0.0, 9.906, 0.0], [0.0, 0.0, 10.034]], "fractional_positions": {"Al": "0.9953 0.9968 0.9926; 0.7746 0.5029 0.7307; 0.5480 0.7653 0.7041; 0.4785 0.5199 0.4837; 0.5305 0.2670 0.2843; 0.2471 0.5014 0.7431", "Hf": "0.9813 0.9936 0.4981; 0.0164 0.7593 0.7616; 0.0140 0.7750 0.2476; 0.9736 0.4934 0.9969; 0.9877 0.5039 0.4944; 0.0017 0.2558 0.7541; 0.0127 0.2551 0.2516; 0.7661 0.9888 0.7573; 0.7513 0.9984 0.2420; 0.7215 0.7271 0.9659; 0.7400 0.7526 0.4902; 0.7582 0.4849 0.2536; 0.7326 0.2635 0.9881; 0.7349 0.2712 0.5125; 0.4963 0.9813 0.9982; 0.4903 0.9995 0.5007; 0.5211 0.7531 0.2487; 0.4713 0.4652 0.0321; 0.5168 0.2602 0.7520; 0.2722 0.9871 0.7643; 0.2772 0.9979 0.2526; 0.2338 0.7488 0.0079; 0.2454 0.7513 0.5147; 0.2619 0.4840 0.2718; 0.2203 0.2473 0.9997; 0.2277 0.2484 0.5048", "O": "0.8579 0.8531 0.8794; 0.8938 0.8600 0.6280; 0.8619 0.8591 0.3687; 0.9090 0.9200 0.1270; 0.9077 0.6030 0.8288; 0.8195 0.5943 0.5756; 0.9281 0.5982 0.3216; 0.8049 0.5808 0.0755; 0.8409 0.3741 0.8582; 0.8971 0.3681 0.6198; 0.8627 0.3598 0.3730; 0.8817 0.3379 0.1152; 0.9083 0.1079 0.8762; 0.8255 0.1070 0.5983; 0.9171 0.0993 0.3311; 0.6040 0.8782 0.8543; 0.6475 0.8942 0.6131; 0.6140 0.9019 0.3627; 0.6543 0.8560 0.1143; 0.6527 0.6374 0.7959; 0.5655 0.6644 0.5496; 0.6835 0.6560 0.3180; 0.5571 0.6362 0.0689; 0.5894 0.3704 0.9052; 0.6470 0.3949 0.6557; 0.6013 0.4047 0.3960; 0.6281 0.3651 0.1459; 0.6689 0.1526 0.8221; 0.5704 0.1673 0.5790; 0.6761 0.1678 0.3351; 0.6509 0.0995 0.0810; 0.3568 0.8569 0.8926; 0.4050 0.8588 0.6407; 0.3661 0.8659 0.3866; 0.4014 0.8608 0.1332; 0.3385 0.5848 0.6099; 0.4235 0.5981 0.3305; 0.3100 0.5797 0.0864; 0.3535 0.3977 0.8536; 0.3601 0.3829 0.4431; 0.3928 0.3443 0.1737; 0.4279 0.1046 0.8453; 0.3328 0.1081 0.5990; 0.4326 0.1186 0.3371; 0.3351 0.0980 0.0789; 0.1054 0.8953 0.8923; 0.1500 0.8869 0.6382; 0.1150 0.8934 0.3876; 0.1597 0.8769 0.1436; 0.1801 0.6420 0.8328; 0.0770 0.6536 0.5896; 0.1750 0.6508 0.3437; 0.0533 0.6625 0.0732; 0.0911 0.3770 0.8870; 0.1546 0.3854 0.6438; 0.1108 0.3856 0.3829; 0.1347 0.3875 0.1327; 0.1708 0.1499 0.8306; 0.0683 0.1502 0.5856; 0.1755 0.1536 0.3313; 0.0721 0.1380 0.0815"}}, "notes_on_the_results": {"doubts": ["In every method the polar cell lies 27 to 30% of the way from the pure phase to the monoclinic phase or the tetragonal phase, so its piezoelectric constants can be far from an undistorted one's.", "In r²SCAN the polar cell would deform if it were wholly free, so its permittivity is only that of a held cell.", "The polar phase's softest strain has a modulus of 17 GPa in r²SCAN+rVV10, 15 GPa in PBEsol and 20 GPa in LDA, so the constants d that involve it are uncertain.", "In every method the tetragonal cell has distorted with the cell's own period, and only 55% of the Hf and Zr that could have eight bonds keep them. That can halve its permittivity."]}, "run_times": ["one phase's search with PET-MAD, and its r²SCAN+rVV10 relaxations in our DFT code, 3 runs (93 atoms): 1,972 to 3,675 s each on 4 vCPUs (AMD EPYC).", "one phase's search with PET-MAD, and its r²SCAN+rVV10 relaxations in our DFT code, 3 runs (93 atoms): 3,786 to 7,000 s each on 8 vCPUs (AMD EPYC).", "r²SCAN+rVV10 relaxations and responses to fields and strains, for 3 phases, in our DFT code (93 atoms): 3,597 s on 16 vCPUs (AMD EPYC).", "the phases relaxed again in r²SCAN, in our DFT code, with steps from PET-MAD (93 atoms): 271 s on 8 vCPUs (AMD EPYC).", "r²SCAN relaxations and responses to fields and strains, for 3 phases, in our DFT code (93 atoms): 1,810 s on 16 vCPUs (AMD EPYC).", "the phases relaxed again in PBEsol, in our DFT code, with steps from PET-MAD (93 atoms): 139 s on 8 vCPUs (AMD EPYC).", "PBEsol relaxations and responses to fields and strains, for 3 phases, in our DFT code (93 atoms): 1,047 s on 16 vCPUs (AMD EPYC).", "the phases relaxed again in LDA, in our DFT code, with steps from PET-MAD (93 atoms): 166 s on 8 vCPUs (AMD EPYC).", "LDA relaxations and responses to fields and strains, for 3 phases, in our DFT code (93 atoms): 1,261 s on 16 vCPUs (AMD EPYC).", "HSE06 relaxations and responses to fields and strains, for 3 phases, in our DFT code (93 atoms): 484 s on one H200."]}